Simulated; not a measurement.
{"formula": "BiAuTe2", "space_group": "R-3m", "property": "refractive index and optical absorption", "method": {"name": "r²SCAN+rVV10 by independent particles, moved to HSE06's gap, without excitons, local fields, phonons or spin–orbit coupling", "program": "dft", "known_error": "In our test on PbTe, whose gap spin–orbit coupling nearly closes, this method falsely made it a solar cell of 28% efficiency."}, "notes": ["If p, d or f levels of Bi, Au and Te form a band edge, spin–orbit coupling mixes them, which can shrink the spread between polarisations.", "The onsets share the error of HSE06's gap. In our tests on 56 compounds of Tl, Pb or Bi, HSE06 without spin–orbit coupling missed the measured gap by 0.5 eV on average, and was usually too wide.", "The remaining notes are on the crystal's structure and ground state.", "The ground state's two gaps alone don't show whether spin–orbit coupling has inverted the bands.", "Without spin–orbit coupling, the gap in r²SCAN+rVV10 of a compound of Pb, Bi or Po can be far wider than the real one, as it is in PbTe and Bi₂Te₃.", "With spin–orbit coupling a gap in r²SCAN+rVV10 is usually too narrow, unless the bands are inverted, so it needn't be nearer the real one than the gap without."], "caution": "Some of these results are doubtful; see the notes after them.", "values": {"refractive_index_at_long_wavelengths": 3.54, "electronic_permittivity": 12.5, "refractive_index_at_589_nm": 4.92, "refractive_index_at_589_nm_by_polarisation": {"across c": 5.01, "along c": 4.85}, "birefringence_at_long_wavelengths": 0.233, "birefringence_at_589_nm": 0.164, "abbe_number": null, "onset_of_direct_absorption_at_1_per_μm_eV": 1.7, "onset_above_band_gap_eV": 0.37, "onset_of_direct_absorption_at_10_per_μm_eV": 1.92, "direct_absorption_at_589_nm_per_μm": 21, "efficiency_of_an_ideal_solar_cell_0.5_μm_thick_by_direct_absorption_percent": 20.9}, "structure": {"cell": {"a": 4.568, "c": 25.364}, "sites": [["Bi", "3a", 0, 0, 0], ["Au", "3b", 0, 0, 0.5], ["Te", "6c", 0, 0, 0.3995]], "relaxed_in": "r²SCAN+rVV10", "starting_structure": "a calculated one from the Alexandria database"}, "ground_state": {"method": "r²SCAN+rVV10", "program": "dft", "energy_above_hull_meV_per_atom": 196, "magnetic_order": "none"}, "notes_on_the_results": {"notes": ["Spin–orbit coupling takes much of HSE06's gap, so this spectrum, which lacks it, may be far from the real one.", "Every transition is moved up by 0.31 eV, which makes the least direct gap 1.68 eV, as in HSE06. The band gap in HSE06 is 1.33 eV, and without phonons nothing is absorbed between the two.", "The transition across r²SCAN+rVV10's least direct gap, at Γ, is allowed: its Kane energy 2|p|²/m is 7.62 eV, as a mean over polarisations (11 across c and 0.00 along c). That is summed over the 2 transitions within about 0.03 eV of the lowest.", "Some polarisation reaches 1 per μm at 1.69 eV, and at 2.16 eV all of them do, a spread of 0.47 eV. By axis, it is first reached at 1.69 eV across c and 2.16 eV along c.", "Up to 9 eV, the mean ε₂, smoothed by 0.1 eV, has peaks of 25 at 2.7 eV and 4.6 at 7.0 eV.", "Light of 589 nm lies above the direct gap, so the index there is the real part of a complex one, which we haven't tested and which can change fast with the wavelength. The mean index rises by 0.2451 from 656 to 486 nm, for an Abbe number of 16.0, which doesn't count, since the crystal absorbs at or near those wavelengths.", "Sunlight (AM1.5G) offers 35.3 mA/cm² above the band gap of 1.33 eV, of which a film 500 nm thick on a mirror, with no reflection at its front, absorbs 22.3 by direct transitions. With only the radiative loss of a perfect absorber with that gap, a film's efficiency would be 20.9%. With so indirect a gap a real film also absorbs with a phonon's help, as silicon does, and could be far more efficient.", "Spin–orbit coupling, which is left out, narrows the least direct gap by 1.03 eV, and may move the onsets by as much. A solar cell's efficiency could be far from this one.", "The remaining notes are on the crystal's structure and ground state.", "Another structure of this formula, one built by analogy in space group R-3m too but with its atoms arranged differently, lies 98 meV per atom below the crystal."]}, "run_times": {"this_property": ["HSE06 single point with band energies (4 atoms, 108 k-points, bands at 6 k-points): 19 s on 16 vCPUs (Intel Xeon).", "r²SCAN+rVV10 single point with independent-particle optics (4 atoms, 108 k-points, 60 bands, k·p interpolation between the k-points): 29 s on 4 vCPUs (Intel Xeon).", "r²SCAN+rVV10 single point with independent-particle optics (4 atoms, 108 k-points, 1 k-point for the optics, 8 empty bands): 14 s on 4 vCPUs (Intel Xeon).", "Together these used 7.9 vCPU-minutes."]}}